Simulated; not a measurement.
{"material": "amorphous Ge₃₀In₁₉Te₃₆S₁₅", "family": "selector and phase-change alloys", "design": {"base": "Te", "second": "S", "second_percent": 15, "third": "In", "third_percent": 19, "fourth": "Ge", "fourth_percent": 30}, "nominal_atomic_percent": {"Ge": 30.0, "In": 19.0, "S": 15.0, "Te": 36.0}, "method": "One cell of this glass, which learned potentials quenched from the melt and DFT then relaxed. One cell's values scatter about the glass's. The melts were cooled under a load, which was chosen to bring six trial glasses near their measured densities. So fast a quench leaves more disorder than a real glass has, and the composition may really crystallise or unmix. VASP then calculated the cells in r²SCAN+rVV10 at one k-point, without spin. A cell counts as relaxed if no force is over 0.15 eV/Å. A learned potential proposes how the ions follow a strain or a field, and directions in which it slides are pinned. That can leave one cell's modulus a fifth too high. The moduli are Voigt's averages, an upper bound. Neighbours are counted within 0.4 Å of the sum of their covalent radii but not across four-membered rings, and their means are over the atoms. The mean bond length averages each kind of bond's median. The formation energy is from the elements' crystals and molecules, whose runs had their own cutoff and k-meshes, with no correction. The electrons' responses are plain r²SCAN's. The spectrum is of independent electrons on a finer mesh, with the empty bands raised by HSE06's shift. Tauc's line is fitted where α is 100,000 to 400,000 per cm. The index is at 1550 nm, from that spectrum alone. The index leaves out the defects' absorption, below the Tauc gap or under 0.25 eV in r²SCAN. A nearly gapless cell's index can be a fifth from the others'.", "check_against_measurements": {"summary": "Against measurements on chalcogenide films and glasses, this method's mean error, and its root-mean-square error in a change, were: density 3% low and 4% (32 cases, and 1 with no value); Young's modulus 14% low and 20% (32 cases); index 7% high and 11% (18 cases); dielectric constant κ 4% high and 24% (8 cases, and 2 with no value); Tauc gap 22% low and 29% (27 cases). Over amorphous materials of all sorts, they were 1% high and 2% for 50 bond lengths, and 1% high and 13% for 53 coordination numbers. Between like materials the Tauc gap did no better than predicting no change. There were too few cases to judge dielectric constant κ. No formation energy or thermal conductivity was compared.", "properties": {"density": {"bar": "met", "least_change_taken_as_resolved": "10%"}, "Young's modulus": {"bar": "missed, with an error in a change of 20%, against a bar of 13% and 44% for predicting no change", "least_change_taken_as_resolved": "22%"}, "refractive index": {"bar": "missed, with an error in a change of 11%, against a bar of 3.5% and 22% for predicting no change", "least_change_taken_as_resolved": "13%"}, "mean bond length": {"bar": "missed, with an error in a change of 2.7% among films, against a bar of 2% and 22% for predicting no change", "least_change_taken_as_resolved": "4%"}, "mean coordination number": {"bar": "missed, with an error in a change of 13% (15% among films), against a bar of 10% and 69% for predicting no change", "least_change_taken_as_resolved": "17%"}}, "failed": {"Tauc gap, between like materials": "an error in a change of 29%, against a bar of 9% and 24% for predicting no change"}}, "doubts": ["Its gap in r²SCAN is under 0.25 eV on the spectrum's finer mesh, and defect levels often inflate such a cell's ε∞, which here is 15.2."], "atoms_in_the_cell": {"Ge": 31, "In": 20, "S": 15, "Te": 37}, "density_g_per_cm3": 5.337, "youngs_modulus_gpa": 31.948, "mean_coordination": 3.223, "mean_bond_length_angstrom": 2.695, "formation_energy_ev_per_atom": -0.164, "refractive_index": 4.269, "tauc_gap_ev": 0.502, "bulk_modulus_gpa": 23.419, "shear_modulus_gpa": 12.552, "electronic_dielectric_constant": 15.154, "hse06_gap_between_levels_at_gamma_ev": 0.823, "failures": [], "structure_from_the_learned_potential": {"cubic_cell_side_angstrom": 14.463, "positions_angstrom": {"Ge": [[6.156, 2.65, 11.487], [13.697, 3.211, 3.163], [10.054, 3.988, 8.073], [0.441, 7.377, 0.943], [3.928, 12.056, 4.613], [0.918, 6.058, 11.771], [1.181, 10.338, 6.358], [5.599, 1.589, 0.614], [7.282, 13.181, 6.024], [12.3, 9.944, 6.226], [13.977, 6.514, 4.981], [4.693, 4.989, 5.0], [4.56, 4.509, 11.877], [1.74, 5.54, 4.517], [2.407, 6.502, 2.293], [11.625, 11.579, 8.016], [6.603, 9.771, 13.845], [3.051, 13.984, 7.419], [5.512, 11.156, 2.797], [12.13, 8.677, 11.414], [10.349, 1.939, 2.879], [0.248, 0.897, 9.861], [5.974, 11.552, 12.236], [4.933, 6.819, 2.042], [13.527, 5.441, 13.649], [5.391, 0.331, 10.882], [7.782, 10.064, 3.094], [12.737, 12.29, 10.258], [9.051, 14.161, 2.353], [6.592, 14.38, 2.127], [9.843, 13.251, 0.161]], "In": [[4.728, 12.12, 8.521], [2.634, 1.459, 3.188], [6.658, 5.419, 8.338], [9.108, 8.547, 7.939], [9.831, 5.339, 12.644], [4.717, 7.978, 10.566], [13.144, 11.494, 13.894], [10.091, 5.947, 4.674], [8.42, 12.925, 9.899], [4.812, 8.763, 6.366], [1.75, 9.606, 12.544], [2.904, 13.397, 0.074], [13.216, 0.348, 1.055], [14.287, 14.002, 5.726], [11.9, 4.634, 1.489], [2.991, 3.938, 7.829], [5.694, 5.707, 14.04], [2.178, 4.304, 0.729], [11.353, 0.758, 7.949], [12.732, 4.188, 9.099]], "S": [[6.638, 7.95, 8.284], [3.979, 1.021, 13.66], [8.929, 5.683, 6.984], [5.49, 3.781, 6.862], [5.56, 12.648, 1.053], [13.566, 1.977, 8.023], [2.886, 7.392, 12.467], [5.898, 11.232, 6.301], [12.632, 1.161, 3.505], [6.539, 10.982, 10.139], [9.372, 11.145, 8.211], [0.725, 2.28, 1.479], [3.056, 6.222, 6.28], [11.677, 13.27, 6.503], [4.398, 5.526, 9.818]], "Te": [[9.174, 5.455, 2.128], [2.085, 3.678, 12.379], [11.016, 10.964, 12.004], [12.359, 4.596, 5.696], [7.072, 7.715, 12.292], [3.195, 9.478, 8.755], [6.827, 0.35, 8.578], [2.787, 9.403, 4.42], [4.533, 9.316, 1.035], [0.818, 12.99, 8.587], [9.564, 2.105, 6.368], [10.773, 7.169, 9.778], [11.894, 7.561, 13.744], [0.174, 13.834, 13.218], [1.925, 13.231, 2.704], [4.6, 3.325, 2.219], [3.356, 11.947, 12.07], [8.163, 3.929, 10.196], [6.362, 7.131, 4.444], [10.89, 1.695, 0.165], [10.872, 14.389, 10.55], [5.524, 0.282, 4.487], [9.043, 12.193, 4.121], [11.857, 12.273, 1.741], [12.951, 7.479, 2.794], [14.44, 9.324, 10.386], [2.985, 1.498, 9.321], [1.431, 2.963, 5.329], [0.81, 5.502, 9.039], [13.805, 11.108, 4.471], [8.81, 10.39, 0.602], [0.821, 10.067, 0.675], [7.381, 3.086, 13.844], [10.109, 8.813, 5.259], [12.337, 3.665, 11.844], [14.018, 8.149, 7.067], [7.383, 13.699, 12.59]]}}, "structure_relaxed_by_dft": {"cubic_cell_side_angstrom": 14.477, "positions_angstrom": {"Ge": [[6.126, 2.643, 11.524], [13.444, 3.235, 3.101], [10.126, 4.005, 8.115], [0.33, 7.414, 1.335], [3.941, 12.034, 4.706], [0.169, 5.82, 11.67], [1.412, 10.286, 6.398], [5.463, 1.569, 0.614], [7.365, 13.28, 6.043], [12.454, 9.957, 6.52], [14.166, 6.583, 5.192], [5.494, 5.075, 4.767], [4.485, 4.497, 11.792], [1.792, 5.448, 4.391], [2.345, 6.226, 2.054], [11.615, 11.677, 8.17], [6.564, 9.697, 13.915], [2.988, 13.823, 7.433], [5.493, 11.137, 2.851], [11.976, 8.922, 11.435], [10.096, 1.912, 2.627], [0.268, 0.834, 9.831], [5.973, 11.52, 12.313], [4.901, 6.666, 2.111], [13.603, 6.08, 14.076], [5.298, 0.348, 10.878], [7.8, 10.18, 3.31], [12.587, 12.582, 10.429], [8.97, 14.114, 2.092], [6.503, 14.331, 2.049], [9.733, 12.771, 0.105]], "In": [[4.772, 12.127, 8.603], [2.19, 1.361, 3.055], [6.743, 5.344, 8.459], [9.144, 8.557, 8.12], [10.085, 5.443, 12.643], [4.834, 7.952, 10.578], [13.178, 11.118, 13.793], [10.049, 6.124, 4.739], [8.398, 12.995, 9.951], [5.063, 8.822, 6.44], [1.926, 9.521, 12.715], [2.786, 13.36, 0.084], [12.953, 0.319, 0.837], [14.351, 13.981, 5.852], [11.935, 4.562, 1.257], [3.2, 3.686, 7.323], [5.173, 5.983, 13.931], [1.951, 4.094, 0.506], [11.279, 0.811, 7.847], [13.043, 4.147, 8.729]], "S": [[6.717, 7.925, 8.514], [3.906, 0.966, 13.635], [8.996, 5.736, 7.088], [5.784, 3.715, 6.802], [5.455, 12.568, 1.044], [13.633, 1.785, 7.884], [3.175, 7.454, 12.527], [6.016, 11.306, 6.388], [12.3, 1.179, 3.332], [6.58, 10.986, 10.221], [9.347, 11.235, 8.223], [0.379, 2.192, 1.352], [3.514, 5.985, 5.783], [11.717, 13.252, 6.53], [4.45, 5.536, 9.751]], "Te": [[9.357, 5.632, 2.106], [1.916, 3.691, 12.17], [10.743, 11.241, 11.987], [12.381, 4.698, 5.719], [7.129, 7.625, 12.416], [3.32, 9.436, 8.724], [6.764, 0.386, 8.582], [2.925, 9.263, 4.456], [4.559, 9.243, 1.147], [0.767, 12.845, 8.631], [9.547, 2.253, 6.264], [10.931, 7.156, 9.799], [11.8, 8.011, 13.871], [0.118, 13.655, 13.197], [1.895, 13.098, 2.779], [4.205, 3.156, 2.229], [3.35, 11.93, 12.092], [8.254, 3.863, 10.379], [6.902, 7.457, 4.74], [10.862, 2.003, 14.424], [10.708, 0.233, 10.507], [5.542, 0.202, 4.465], [9.138, 12.425, 4.077], [11.936, 12.188, 1.637], [12.997, 7.745, 3.185], [14.342, 9.832, 10.766], [3.031, 1.408, 9.216], [1.248, 2.883, 5.241], [1.156, 5.273, 8.67], [13.9, 11.128, 4.696], [8.785, 10.216, 0.754], [0.924, 9.954, 0.814], [7.154, 3.158, 13.914], [10.222, 8.944, 5.489], [12.683, 3.908, 11.538], [14.207, 8.172, 7.355], [7.375, 13.67, 12.688]]}}, "run_times": ["melt and quench on a learned NEP in LAMMPS, and an anneal on PET-MAD-S 1.6, 6 runs (97 to 103 atoms): 992 to 1,169 s each on 4 vCPUs (AMD EPYC).", "r²SCAN+rVV10 relaxation in VASP, 6 runs (97 to 103 atoms): 574 to 1,486 s each on 16 vCPUs (AMD EPYC, Intel Xeon).", "r²SCAN response to a field in VASP, with no result, 2 runs: 75 to 152 s each on 16 vCPUs (AMD EPYC, Intel Xeon).", "r²SCAN+rVV10 elastic constants in VASP, 6 runs (97 to 103 atoms): 818 to 1,232 s each on 16 vCPUs (AMD EPYC, Intel Xeon).", "HSE06 levels in VASP, 4 runs (97 to 103 atoms): 165 to 239 s each on 16 vCPUs (AMD EPYC, Intel Xeon).", "r²SCAN optical spectrum in VASP, 4 runs (97 to 103 atoms): 454 to 746 s each on 16 vCPUs (AMD EPYC, Intel Xeon).", "r²SCAN response to a field in VASP, 2 runs (97 to 103 atoms): 1,612 to 2,913 s each on 16 vCPUs (AMD EPYC, Intel Xeon).", "r²SCAN+rVV10 force constants in VASP, 2 runs (97 to 103 atoms): 503 to 790 s each on 16 vCPUs (AMD EPYC)."]}